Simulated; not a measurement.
{"formula": "Rh2Pd4Pt5", "space_group": "C2/m", "property": "Bader charges", "method": {"name": "r²SCAN, with Bader's analysis of the density", "program": "our DFT code", "known_error": "In our tests on over 100 crystals, our DFT code's and VASP's mean charges of an element differed by 0.01 e in the median, and by about 0.3 e at most, in perchlorates, where our DFT code's match a calculation with all the electrons."}, "notes": ["Sites are numbered by element in the order of the structure's list, and are given only where an element's atoms differ by 0.05 e or more.", "A Bader charge is not an oxidation state: in a salt it's usually smaller, and in an alloy it also counts how the atoms share the space.", "Our own script averages the atoms' charges, and gives any maximum of the density on a bond between two like atoms of a non-metal or metalloid to those atoms.", "Electrons between the atoms, as in an electride, count as an atom's unless the density has a maximum there.", "The values leave out spin–orbit coupling.", "The remaining notes are on the crystal's structure and ground state.", "The magnetic orders were compared without spin–orbit coupling, which is strong on Rh, and can change which is lowest.", "r²SCAN can give a metal moments that are too large, or that the real one lacks, and can choose the wrong order."], "values": {"mean_charges_e": {"Rh": 0.24, "Pd": 0.07, "Pt": -0.15}, "charges_of_unlike_sites_e": {"Pt1": -0.09, "Pt2": -0.13, "Pt3": -0.2}, "mean_basin_volumes_Å3": {"Rh": 13.9, "Pd": 14.1, "Pt": 16.1}}, "structure": {"cell": {"a": 8.708, "b": 3.91, "c": 10.025, "beta": 105.42}, "sites": [["Rh", "4i", 0.0915, 0, 0.6328], ["Pd", "4i", 0.1819, 0, 0.2742], ["Pd", "4i", 0.4537, 0, 0.1856], ["Pt", "2a", 0, 0, 0], ["Pt", "4i", 0.2733, 0, 0.9094], ["Pt", "4i", 0.3651, 0, 0.5446]], "relaxed_in": "r²SCAN", "starting_structure": "a calculated one from the Alexandria database"}, "ground_state": {"method": "r²SCAN", "program": "our DFT code", "energy_above_hull_meV_per_atom": 20, "magnetic_order": "ferromagnetic"}, "run_times": {"this_property": ["Our DFT code, r²SCAN single point with Bader charges (11 atoms, 784 k-points, spin-polarised): 55 s on 16 vCPUs (AMD EPYC)."]}}